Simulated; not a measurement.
{"formula": "Zr3PdPt2InAl2", "space_group": "Amm2", "property": "optical response and colour of a metal", "method": {"name": "r²SCAN", "program": "dft", "known_error": "In our tests on 21 metals, its reflectance near 633 nm missed the measured one by 4 percentage points in the median, but by 19 to 28 in copper, TiN and AuAl₂, and in an earlier test by 38 in VN."}, "notes": ["The spectrum is that of independent particles, without local fields or spin–orbit coupling. The free electrons' damping isn't calculated, but taken as 0.1 eV. The transitions between bands are smeared by 0.1 eV, and their lifetimes, which would smooth peaks and dips, are left out.", "A reflectance is a flat surface's at normal incidence, and the colour is that of its mirror reflection in daylight. They and ε are means over polarisations. The film is free-standing and has that mean ε, and the sunlight is AM1.5G. The sphere is far smaller than the wavelength, and a value for a range is a mean over photon energy.", "The lowest plasmon is taken as the first energy at which ε₁ rises through zero with an ε₂ under 2, or under 5 if that zero is sharp. The strongest peak of energy loss can lie far higher. Over 8 eV ε₁ often grazes zero, so the plasmon can be many eV wide, and another zero could have counted. Its energy hasn't been tested against measurement."], "caution": "Some of these results are doubtful; see the notes after them.", "values": {"unscreened_plasma_energy_of_free_electrons_eV": 2.97, "least_unscreened_plasma_energy_over_polarisations_eV": 0.92, "polarisation_of_plasmon_and_onset": "along a", "lowest_plasmon_eV": 15.33, "interband_onset_eV": null, "reflectance_percent": {"450 nm": 51, "550 nm": 57, "633 nm": 59, "650 nm": 58}, "permittivity_at_633_nm": {"ε1": 6.9, "ε2": 33}, "interband_ε2": {"0.5 eV": 14, "0.75 eV": 24, "1 eV": 35, "1.25 eV": 25, "1.5 eV": 25, "2 eV": 32, "3 eV": 13, "5 eV": 12}, "colour_CIELAB": {"L*": 81, "a*": -2, "b*": 6, "C*": 6}, "sunlight_absorbed_by_an_opaque_piece_percent": 44, "daylight_through_a_10_nm_film_percent": 17, "width_of_hyperbolic_range_eV": 0.34, "absorption_of_a_small_sphere_in_water_um2_per_um3": {"400 to 700 nm": 13, "700 to 1350 nm": 3.9}, "mean_interband_ε2_from_800_to_2500_nm": 26}, "structure": {"cell": {"a": 3.624, "b": 12.451, "c": 7.305}, "sites": [["Zr", "2a", 0, 0, 0], ["Zr", "4d", 0, 0.2051, 0.3993], ["Pd", "2a", 0, 0, 0.6172], ["Pt", "4e", 0.5, 0.1713, 0.0903], ["In", "2b", 0.5, 0, 0.341], ["Al", "4e", 0.5, 0.1292, 0.7293]], "relaxed_in": "r²SCAN", "starting_structure": "a calculated one from the Open Quantum Materials Database"}, "ground_state": {"method": "r²SCAN", "program": "dft", "energy_above_hull_meV_per_atom": 10, "magnetic_order": "none"}, "notes_on_the_results": {"notes": ["The free electrons' plasma energy is 2.97 eV (5.0 along a, 0.9 along b and 0.9 along c). The plasmon is given for light polarised along a, where the crystal conducts best. That polarisation's ε₁ first rises through zero at 1.26 eV, but with an ε₂ of 19 that is too damped to count as a plasmon. The lowest zero that is sharp, or has little loss, is the plasmon at 15.33 eV.", "Up to 8 eV, the mean ε₂ of the transitions between bands has local peaks of 35 at 1.0 eV and 33 at 1.9 eV. For light polarised along a, the ε₂ of the transitions between bands is already over 1 at 0.3 eV, the lowest energy that is looked at, so no onset is given. A clear window, in which it stays under 1 just above the plasmon, is looked for only where the plasmon lies under 5 eV.", "At 633 nm, depending on the polarisation, it reflects 55% along a, 59% along b and 62% along c, a contrast of 7 points.", "The absorption of a small sphere of it in water has no strong, clear peak between 0.5 and 5 eV, but rises to 43 μm² per μm³ by 5 eV. The sphere's plasmon needs ε₁ near −3.5 and a small ε₂.", "From 0.3 eV, the lowest energy that is looked at, to 0.64 eV the crystal is hyperbolic: ε₁ is negative for one polarisation and positive for another, and in both larger in size than ε₂. The loss matters least at 0.36 eV, where ε is −143 + 56i along a, 44 + 12i along b and 43 + 12i along c. Its upper end is set by the negative ε₁, and just beyond it ε is −20 + 21i along a.", "Its free electrons move almost only along one direction. Such a metal often opens a gap by a Peierls distortion, which needs a larger cell or less symmetry than the relaxation allows."]}, "run_times": {"this_property": ["r²SCAN single point with independent-particle optics (9 atoms, 360 k-points, 90-point k-mesh for the optics, 135 bands, k·p interpolation between the k-points): 1.9 min on 4 vCPUs (AMD EPYC)."]}}